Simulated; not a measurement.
{"series": "Permittivity and gap: perovskite SrTiO₃ with n times 1 Ba for Sr, in the lowest arrangement found, as a (111) film clamped to the lattice of SrRuO₃", "what_changes": "the share", "about": "These values are gathered from the members' own records, and the series may have further members that aren't given here. A pair of members is compared in the methods that have both. The methods disagree on it if two put it in opposite orders, each by more than any stated margin, and it's otherwise too close to tell if one is within that margin. Signs are counted likewise. A percentage is null where the mean size is within the margin. Agreement between methods doesn't show that they're right.", "quantities": [{"quantity": "1000 over the static permittivity normal to the film", "methods_and_checks": [{"for": ["n = 0"], "about": "DFT in VASP at 0 K, in small ordered cells, from structures that the learned potential PET-MAD proposed. Each functional has its own relaxations. A ferroelectric cell's permittivity is that of one frozen domain. So a dopant or strain that makes it more polar can lower it here, and yet raise it at room temperature, by bringing the Curie point nearer. No such permittivity has a check against measurements. Of the checks against measurements that bear on such cells, r²SCAN+rVV10 passed 2 and missed 3, as the members' records say. Undoped SrTiO₃ is slightly ferroelectric here in r²SCAN+rVV10 and PBEsol, but not in the LDA, so a change that undoes this can raise its permittivity. The real crystal isn't polar even when cold, because of its ions' quantum motion, which is left out here."}, {"for": ["n = 1 in 4 formula units, Sr₃BaTi₄O₁₂", "n = 3 in 4 formula units, SrBa₃Ti₄O₁₂"], "about": "DFT in VASP at 0 K, in small ordered cells, from structures that the learned potential PET-MAD proposed. Each functional has its own relaxations. A ferroelectric cell's permittivity is that of one frozen domain. So a dopant or strain that makes it more polar can lower it here, and yet raise it at room temperature, by bringing the Curie point nearer. No such permittivity has a check against measurements. Of the checks against measurements that bear on such cells, r²SCAN+rVV10 passed 2 and missed 4, as the members' records say. It missed the check of changes with doping and alloying. A doped cell is one arrangement in one shape of cell, either of which can decide the sign of a change. Undoped SrTiO₃ is slightly ferroelectric here in r²SCAN+rVV10 and PBEsol, but not in the LDA, so a change that undoes this can raise its permittivity. The real crystal isn't polar even when cold, because of its ions' quantum motion, which is left out here."}], "agreement": {"margin": 0.3, "all methods": {"on_each_pair's_order": {"agree": 3, "disagree": 0}}, "PBEsol against r²SCAN+rVV10": {"on_each_pair's_order": {"agree": 3, "disagree": 0}, "mean_difference": 0.767, "mean_absolute_difference_as_percent_of_the_mean_size": 21.8}}}, {"quantity": "1000 over the mean static permittivity"}, {"quantity": "the permittivity between fields of ±1 MV/cm normal to the film", "methods_and_checks": [{"for": ["n = 0"], "about": "DFT in VASP at 0 K, in small ordered cells, from structures that the learned potential PET-MAD proposed. Each functional has its own relaxations. Of the checks against measurements that bear on such cells, r²SCAN+rVV10 passed none and missed 1, as the members' records say."}, {"for": ["n = 1 in 4 formula units, Sr₃BaTi₄O₁₂", "n = 3 in 4 formula units, SrBa₃Ti₄O₁₂"], "about": "DFT in VASP at 0 K, in small ordered cells, from structures that the learned potential PET-MAD proposed. Each functional has its own relaxations. Of the checks against measurements that bear on such cells, r²SCAN+rVV10 passed none and missed 1, as the members' records say. A doped cell is one arrangement in one shape of cell, either of which can decide the sign of a change."}], "agreement": {"margin": 8.8, "all methods": {"on_each_pair's_order": {"agree": 1, "disagree": 2}}, "PBEsol against r²SCAN+rVV10": {"on_each_pair's_order": {"agree": 1, "disagree": 2}, "mean_difference": 122.0, "mean_absolute_difference_as_percent_of_the_mean_size": 51.1}}}, {"quantity": "the gap, in eV", "methods_and_checks": [{"for": ["n = 0"], "about": "DFT in VASP at 0 K, in small ordered cells, from structures that the learned potential PET-MAD proposed. Each functional has its own relaxations, but for the hybrids and any G₀W₀, which are on the r²SCAN+rVV10 structures. Of the checks against measurements that bear on such cells, HSE06 passed 1 and missed none, as the members' records say."}, {"for": ["n = 1 in 4 formula units, Sr₃BaTi₄O₁₂", "n = 3 in 4 formula units, SrBa₃Ti₄O₁₂"], "about": "DFT in VASP at 0 K, in small ordered cells, from structures that the learned potential PET-MAD proposed. Each functional has its own relaxations, but for the hybrids and any G₀W₀, which are on the r²SCAN+rVV10 structures. Of the checks against measurements that bear on such cells, HSE06 passed 1 and missed none, as the members' records say. A doped cell is one arrangement in one shape of cell, either of which can decide the sign of a change."}], "agreement": {"margin": 0.02, "all methods": {"on_each_pair's_order": {"agree": 0, "disagree": 1, "too_close_to_tell": 2}}, "PBEsol against r²SCAN+rVV10": {"on_each_pair's_order": {"agree": 2, "disagree": 1}, "mean_difference": -0.353, "mean_absolute_difference_as_percent_of_the_mean_size": 14.5}, "HSE06 against r²SCAN+rVV10": {"on_each_pair's_order": {"agree": 3, "disagree": 0}, "mean_difference": 1.11, "mean_absolute_difference_as_percent_of_the_mean_size": 45.7}, "dielectric-dependent hybrid against r²SCAN+rVV10": {"on_each_pair's_order": {"agree": 2, "disagree": 0, "too_close_to_tell": 1}, "mean_difference": 1.04, "mean_absolute_difference_as_percent_of_the_mean_size": 42.9}}}]}